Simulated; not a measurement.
{"subject": "Diffusion of one Ta adatom on Zr(0001)", "series": ["Adatoms on Zr(0001), in which the adatom changes", "Ta adatoms on metals' close-packed faces, in which the substrate's metal changes"], "substrate": "The cell has Zr₆₄ and one adatom, in 12.74 × 12.74 Å at 60°, and is 22.8 Å high. It was cut from the hcp crystal (a = 3.185 Å in PBEsol, and r²SCAN+rVV10's c/a of 1.589), with close-packed rows along x, and its lowest 32 atoms are held. The clean slab was relaxed in each semilocal method, also from one random shake, which found nothing lower by over 0.02 eV. No other reconstruction was tried, whatever the real face does.", "method": {"PBEsol": "Plane-wave PAW in the DFT code, with a cutoff of 420 eV (the middle of a smooth one), 3 × 3 k-points centred on Γ, Gaussian smearing of 0.15 eV extrapolated to zero, and a dipole correction. Spin is collinear, with a free moment. Each site and saddle is converged to 0.03 eV/Å on DFT's own forces, and each saddle's DFT curvature along its path is negative or nearly zero, unless a doubt says otherwise. Forces had an SCF tolerance of 1e-6 eV an atom, which is looser than the default. Each energy had the default, and the program's search for lower electronic states. In a magnetic slab that search keeps the order of the slab's moments.", "r²SCAN+rVV10": "Converged in the same way at its own lattice constant (+1.5%), with a cutoff of 450 eV. Its points began at PBEsol's, and it had no search of its own for other sites or paths.", "RPBE": "Converged in the same way at its own lattice constant (+2.4%), with a cutoff of 420 eV. Its points began at PBEsol's, and it had no search of its own for other sites or paths.", "search": "The learned potential PET-MAD-S v1.6.0 and then PET-OMAD-S v1.0.0, corrected to this case's 66 PBEsol points, proposed the structures. From 6 unlike places it found 1 site and traced 2 paths between sites, and 5 exchanges with one surface atom, of which DFT followed the lowest if it came within about 0.6 eV of the hops. Every energy here is DFT's, but which sites a saddle joins, and the stability of each point in other directions, rest on that corrected potential.", "left_out": "The energies have no zero-point or thermal part, and no spin–orbit coupling. The cell is neutral, and the surface has no defects but those named."}, "known_errors": ["Against 87 measured barriers on flat faces, mostly of metals, r²SCAN+rVV10's median error is 26% (0.08 eV), more often too high than too low, which misses our mark of 20%. Between cases that share an adatom or a substrate and differ by over 0.1 eV, it has the right order in 169 of 186 pairs, with a mean error of 47% of the mean difference. The measurements have errors too, and those of different laboratories sometimes differ severalfold. On the 67 that all three have, the median errors are 25% in r²SCAN+rVV10, 26% in PBEsol and 19% in RPBE.", "Against 26 measured adsorption energies of metal atoms, nearly all on metals, r²SCAN+rVV10's median error is 26% (0.53 eV; always guessing the measured median gives 15%), and it binds too strongly in 21. That misses our mark of 10%.", "A harder search from other starts, begun on another potential, was made for 24 random cases of this sort. It changed none of 31 barriers by over 0.03 eV, and 2 more had a value in only one of the searches. Rearranged structures are only met by chance, and it met one over 0.1 eV below the usual search's lowest in 1 of those cases. In one its lowest site was 1.6 eV (20%) higher.", "In 15 random cases on flat metals, two more layers with a finer k-mesh and more vacuum changed barriers by a mean of 0.01 eV (2% of their mean size) and at most 0.03 eV, and adsorption energies by a mean of 0.04 eV (1% or less of their mean size) and at most 0.14 eV. In 1 case the larger cell gave no barrier. In one more the two cells' lowest sites were unlike structures, 2.8 eV apart.", "In 11 random cases on flat metals, a wider cell changed barriers by a mean of 0.01 eV (3% of their mean size) and at most 0.07 eV, and adsorption energies by a mean of 0.04 eV (1% of their mean size) and at most 0.11 eV. In one more the two cells' lowest sites were unlike structures, 1.1 eV apart."], "meanings": "An adsorption energy is from the clean slab and the free atom, and is negative where the atom binds. A barrier for hopping is the highest saddle on the lowest route that was found from the adatom's lowest site to a copy of it, less that site's energy. A structure counts as rearranged, and not as a site, if an atom of the slab has left its place, or if the adatom lies over 2 Å below where it would touch the slab from above (by covalent radii). In an exchange the adatom takes a surface atom's place, and that atom becomes the adatom. Its barrier also counts from the lowest site.", "doubts": ["Some of these results are doubtful; see the notes after them."], "energies_eV": {"barrier for hopping, in the easiest direction": {"PBEsol": 0.206, "r²SCAN+rVV10": 0.118, "RPBE": 0.127}, "barrier for exchange with a surface atom": {"PBEsol": 0.395, "r²SCAN+rVV10": 0.827, "RPBE": 0.735}, "adsorption energy": {"PBEsol": -6.436, "r²SCAN+rVV10": -5.74, "RPBE": -5.178}, "energy after an exchange, from the adatom's lowest site": {"PBEsol": -1.351}}, "agreement_between_methods": ["The barrier for hopping spans 0.088 eV among these 3 methods, or 59% of their mean size.", "The adsorption energy spans 1.258 eV among these 3 methods, or 22% of their mean size.", "Of the easiest hop and exchange, the easiest hop is lower in PBEsol, r²SCAN+rVV10 and RPBE.", "They agree on the sign of each energy that more than one of them gives."], "rates_per_second": {"about": "At 25, 100, 250 and 400 °C, for crossing one copy of that saddle from the site that its barrier counts from, by transition-state theory with no tunnelling or recrossing. Every method takes PBEsol's prefactors, which treat the adatom alone, on a held slab, as a quantum harmonic oscillator. The prefactors haven't been checked against measurements, and an error of 0.1 eV in a barrier changes a rate 49-fold at 25 °C and 5.6-fold at 400 °C.", "hopping, in the easiest direction": {"prefactor": "1.2e12, 1.2e12, 1.2e12, 1.2e12 (from vibrations of 1.4, 1.7 and 3.6 THz at the site, and 1.9 and 3.8 THz across the saddle)", "note": "The barrier is under 3 kT from 250 °C in r²SCAN+rVV10 and RPBE. The motion is then no longer by separate hops, and the rate is only a scale.", "PBEsol": "4.0e8, 2.0e9, 1.3e10, 3.5e10", "r²SCAN+rVV10": "1.2e10, 3.1e10, 8.9e10, 1.6e11", "RPBE": "8.7e9, 2.4e10, 7.3e10, 1.4e11", "fastest_over_slowest": "31, 15, 7, 4.6"}, "exchange with a surface atom": {"prefactor": "1.2e12, 1.2e12, 1.2e12, 1.2e12 (assumed to be that for hopping in the easiest direction, so these rates may be tenfold off or more)", "PBEsol": "2.6e5, 5.6e6, 1.9e8, 1.3e9", "r²SCAN+rVV10": "1.3e-2, 8.3e0, 1.3e4, 7.9e5", "RPBE": "4.6e-1, 1.4e2, 1.0e5, 3.8e6", "fastest_over_slowest": "2.0e7, 6.8e5, 1.5e4, 1.7e3"}}, "routes_in_PBEsol": {"barrier for hopping, in the easiest direction": "Routes of this height span the whole plane. On the corrected potential one of them has 2 moves, of 2.5 and 0.7 Å, and advances by (1.6, 2.8) Å.", "barrier for exchange with a surface atom": "On the corrected potential the Zr atom that is pushed out ends 2.3 Å from where the adatom was."}, "sites_and_saddles_in_PBEsol": {"lowest site": {"place": "0.4 Å from an fcc hollow (above no atom of the second layer)", "nearest_neighbours_A": "1 Zr at 2.62, 1 Zr at 2.65, 1 Zr at 2.78", "height_over_the_clean_slab's_outermost_atom_A": 1.8, "most_displaced_atom_of_the_slab": "Zr, by 0.31 Å", "adatom's_Hirshfeld_moment_muB": 0.82, "cell's_moment_muB": 1.13, "change_in_the_work_function_eV": -0.21, "atoms_around_the_adatom_A": "Ta 0.00 0.00 0.00; Zr 1.28 1.08 -2.02; Zr -0.37 -1.74 -1.96; Zr -1.88 0.99 -1.79; Zr 2.62 -1.60 -1.60; Zr -0.37 3.69 -1.66"}, "saddle of the hop": {"energy_over_the_lowest_site_eV": 0.206, "place": "0.9 Å from an hcp hollow (above an atom of the second layer)", "nearest_neighbours_A": "1 Zr at 2.51, 2 Zr at 2.85", "height_over_the_clean_slab's_outermost_atom_A": 1.76, "most_displaced_atom_of_the_slab": "Zr, by 0.52 Å", "adatom's_Hirshfeld_moment_muB": 0.92, "cell's_moment_muB": 1.76, "change_in_the_work_function_eV": -0.22, "adatom's_rough_share_of_the_motion_along_the_path": 0.72, "atoms_around_the_adatom_A": "Ta 0.00 0.00 0.00; Zr 0.00 1.08 -2.27; Zr 1.48 -1.77 -1.68; Zr -1.48 -1.78 -1.67; Zr 2.99 0.94 -1.56; Zr -2.99 0.94 -1.56"}, "saddle of the exchange": {"energy_over_the_lowest_site_eV": 0.395, "nearest_neighbours_A": "1 Zr at 2.46, 1 Zr at 2.52, 1 Zr at 2.66, 1 Zr at 2.93", "height_over_the_clean_slab's_outermost_atom_A": 0.63, "most_displaced_atom_of_the_slab": "Zr, by 0.95 Å, with its neighbours 1 Ta at 2.46, 1 Zr at 2.64, 1 Zr at 2.69, 1 Zr at 2.95, 1 Zr at 2.98 Å", "adatom's_Hirshfeld_moment_muB": 0.0, "change_in_the_work_function_eV": -0.05, "adatom's_rough_share_of_the_motion_along_the_path": 0.39, "atoms_around_the_adatom_A": "Ta 0.00 0.00 0.00; Zr 2.18 0.50 -1.04; Zr -2.44 0.19 -0.60; Zr -0.52 -2.55 -0.55; Zr -0.26 2.88 -0.47; Zr -0.33 1.18 -2.86; Zr 1.32 -1.53 -2.99; Zr 2.83 -2.41 -0.52; Zr -1.87 -1.52 -3.00"}, "end of the exchange": {"energy_over_the_lowest_site_eV": -1.351, "place": "in the place of the atom that it pushed out", "nearest_neighbours_A": "1 Zr at 2.50, 1 Zr at 2.76, 2 Zr at 2.92, 1 Zr at 2.99, 1 Zr at 3.00", "height_over_the_clean_slab's_outermost_atom_A": -0.42, "most_displaced_atom_of_the_slab": "Zr, by 2.05 Å, with its neighbours 1 Ta at 2.50 Å", "adatom's_Hirshfeld_moment_muB": 0.0, "change_in_the_work_function_eV": -0.37, "atoms_around_the_adatom_A": "Ta 0.00 0.00 0.00; Zr -0.76 -0.44 2.34; Zr 1.53 0.88 -2.12; Zr -1.81 0.82 -2.14; Zr -0.19 -1.98 -2.14; Zr 1.29 -2.65 0.56; Zr -1.65 2.44 0.56; Zr 1.48 2.63 0.52; Zr 3.01 -0.04 0.52; Zr -3.16 -0.11 0.42; Zr -1.68 -2.69 0.42; Zr -0.15 3.48 -1.92; Zr 2.94 -1.88 -1.92"}}, "clean_surface": {"work_function_eV": {"PBEsol": 4.28, "r²SCAN+rVV10": 4.06, "RPBE": 4.03}, "top_layer's_d_band_centre_from_the_Fermi_level_eV": {"PBEsol": {"Zr": 1.35}}, "largest_Hirshfeld_moment_of_an_atom_muB": {"PBEsol": 0.0, "r²SCAN+rVV10": 1.06, "RPBE": 0.62}}, "free_atom": {"moment_muB": {"PBEsol": 3.0, "r²SCAN+rVV10": 3.0, "RPBE": 3.0}}, "notes_on_the_results": {"doubts": ["The search in PBEsol ended with a site or path that DFT hadn't converged and that might change a barrier.", "For the lowest site, saddle of the exchange and clean slab, the program warned in RPBE that it couldn't confirm the electronic state as the lowest.", "The clean slab is magnetic in r²SCAN+rVV10 (up to 1.06 μB on an atom) and RPBE (up to 0.62 μB on an atom), but not in PBEsol. That magnetism may be an error of the functional, which its values then carry."]}, "run_times": ["r²SCAN+rVV10 relaxation of a bulk metal in the DFT code (2 atoms): 15 s on 8 vCPUs (AMD EPYC).", "r²SCAN+rVV10 relaxation of a clean slab (64 atoms): 4,417 s on 16 vCPUs (AMD EPYC).", "PBEsol relaxation of a bulk metal in the DFT code (2 atoms): 10 s on 8 vCPUs (AMD EPYC).", "PBEsol relaxation of a clean slab, 2 runs (64 atoms): 70 to 541 s each on 16 vCPUs (AMD EPYC).", "search for sites and paths on the learned potential PET-MAD-S v1.6.0 (65 atoms): 418 s on 8 vCPUs (Intel Xeon).", "PBEsol single points that steer the search in the DFT code, 14 runs (65 atoms): 11 to 17 s each on one H100.", "search for sites and paths on the learned potential PET-OMAD-S v1.0.0, corrected to the DFT points so far (65 atoms): 250 s on 16 vCPUs (AMD EPYC).", "search for sites and paths on the learned potential PET-OMAD-S v1.0.0, corrected to the DFT points so far, 5 runs (65 atoms): 320 to 805 s each on 8 vCPUs (AMD EPYC, Intel Xeon).", "PBEsol points that settle a minimum, and its search for lower states, in the DFT code, 2 runs (65 atoms): 40 to 60 s each on one H100.", "PBEsol points that settle a saddle, and its search for lower states, in the DFT code, 7 runs (65 atoms): 42 to 107 s each on one H100.", "PBEsol single point of a clean slab, with the search for lower states, in the DFT code (64 atoms): 431 s on 16 vCPUs (AMD EPYC).", "PBEsol states of a free atom in the DFT code (1 atoms): 16 s on 8 vCPUs (AMD EPYC).", "PBEsol single points for the adatom's vibrations in the DFT code, 2 runs (65 atoms): 31 to 33 s each on one H100.", "r²SCAN+rVV10 single point of a clean slab, with the search for lower states, in the DFT code (64 atoms): 990 s on 16 vCPUs (AMD EPYC).", "r²SCAN+rVV10 states of a free atom in the DFT code (1 atoms): 49 s on 8 vCPUs (AMD EPYC).", "r²SCAN+rVV10 points that settle a minimum, and its search for lower states, in the DFT code (65 atoms): 104 s on one H100.", "r²SCAN+rVV10 points that settle a saddle, and its search for lower states, in the DFT code, 4 runs (65 atoms): 117 to 248 s each on one H100.", "RPBE relaxation of a bulk metal in the DFT code (2 atoms): 9 s on 8 vCPUs (AMD EPYC).", "RPBE relaxation of a clean slab, 2 runs (64 atoms): 153 to 916 s each on 16 vCPUs (Intel Xeon).", "RPBE single point of a clean slab, with the search for lower states, in the DFT code (64 atoms): 1,692 s on 16 vCPUs (Intel Xeon).", "RPBE states of a free atom in the DFT code (1 atoms): 17 s on 8 vCPUs (AMD EPYC).", "RPBE points that settle a minimum, and its search for lower states, in the DFT code (65 atoms): 64 s on one H100.", "RPBE points that settle a saddle, and its search for lower states, in the DFT code, 4 runs (65 atoms): 69 to 373 s each on one H100."]}